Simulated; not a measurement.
{"material": "amorphous SiO₂/largely crystalline HfO₂ with an oxide layer of 75% Ti and 25% Lu", "family": "dipole layers between amorphous silica and largely crystalline hafnia", "design": {"dopant": "Ti", "codopant": "Lu", "share": 25}, "added_cations_1e14_per_cm2": {"Lu": 1.81, "Ti": 5.44}, "method": "Learned potentials made this structure. NEP89 quenched the two films, and PET-MAD relaxed them, and then, with every mass set to 25 u, melted the middle of the stack at 5000 K, held it at 3200 K for 4.5 ps, cooled it to 1400 K in 9 ps and then to 100 K, and relaxed it. r²SCAN at 500 eV (PAW, Γ point, dipole correction) then relaxed it for up to 12 steps, towards 0.12 eV/Å. Atoms tagged 0 stayed where the potentials put them, and those tagged 2 moved as one body. The undoped stacks' and crystalline oxides' values were calculated beforehand in the DFT code, with the same PAW files. A threshold shift is the vacuum step of a blank, which is the same stack with a layer of HfO₂, less this stack's.", "check_against_measurements": "This method missed its check: for six elements, differences between mean shifts were 0.32 V off, where 0.25 was allowed and predicting no change gives 0.44. That supports a large change's direction, and not its size. The other quantities are unchecked. No measured shift was compared for Lu. Measured with Ti alone, in other stacks: about +0.25 V for 1 nm of its oxide (Maeng et al., Applied Physics Letters 96, 082905, 2010).", "limits": "There is no silicon channel, gate metal or fixed charge, and the layer was put at the interface by hand. The potentials have no explicit long-range electrostatics. PET-MAD's energies favour large dipoles more than r²SCAN's do, so it probably exaggerates differences between layers. The slab's free faces can set its gap. The melt's height is fixed by an assumed volume for each oxide, which the added thickness mostly repeats.", "note": "This is one small glass. Its step scatters from glass to glass by 0.6 to 1.2 V, depending on the layer, so only the mean of many is a prediction. A state's shares are as the DFT code divides it among the atoms, and another division would give other shares.", "zero_of_the_shifts": "The blank only adds HfO₂ to HfO₂, which should shift nothing, yet its vacuum step lies 0.26 ± 0.05 V from that of the stack with no layer, for an unknown cause. So the zero of these shifts is unsure by about that much, and those from the blank were mostly more negative than the measured ones. This layer's mean shift is negative from the blank and positive from the stack with no layer, so the calculation doesn't show which way it moves a threshold.", "threshold_shift_of_all_cells_V": {"mean": -0.099, "standard_error": 0.064, "cells": 126, "mean_from_the_stack_with_no_layer": 0.167}, "r2SCAN": {"vacuum_step_hafnia_less_silica_eV": -1.907, "slab_gap_eV": 2.984, "highest_filled_state_shares": {"Si": 0.03, "O": 0.88, "Hf": 0.0, "Ti": 0.01, "Lu": 0.07}, "lowest_empty_state_shares": {"Si": 0.01, "O": 0.2, "Hf": 0.0, "Ti": 0.79, "Lu": 0.0}, "threshold_shift_V": 0.041, "largest_force_left_eV_per_angstrom": 0.116, "dopants": {"Lu": {"effective_coordination_number": 5.24, "oxygen_bond_angstrom": 2.186, "share_of_its_oxygens_on_Si": 0.64, "share_of_its_oxygens_on_Hf": 0.27}, "Ti": {"effective_coordination_number": 4.09, "oxygen_bond_angstrom": 1.851, "share_of_its_oxygens_on_Si": 0.57, "share_of_its_oxygens_on_Hf": 0.24}}, "Si_O_Si_bridges": 39, "oxygens_on_one_Si": 18, "O_O_bonds": 0}, "structure_from_the_learned_potentials": {"cell_angstrom": [10.5, 10.5, 29.0], "elements": "Si O O O O Si O Si O O O O O O O O Si O O O O Si Si O Si Si Si Si O O O O O O O O O Si O O O Si Si O O O Si O Si Si Si Si O O Si O O O O O O O Si Si O O Si Si O Si O O O O O O O Hf O O O O O O Hf Hf Hf Hf Hf Hf Hf O O Hf Hf Hf Hf Hf Hf Hf Hf Hf Hf O O O O O Hf O O O Hf O O Hf O O O O O O O O O O O O O Hf O O Hf O O O O O Hf O O O O O O O O O Ti Ti O Lu O O O Ti O Ti O O Ti O Ti O Lu O O", "tags": "00000110011001011111111110001000100000011011111001110100100101001111111022111212111212111222212111111221221221112122111222122212221122221112211211111111111111111111111", "positions_angstrom": [[9.438, 1.567, 7.391], [3.667, 6.087, 7.551], [10.252, 8.343, 5.771], [7.912, 2.169, 7.544], [0.241, 3.894, 8.672], [0.077, 8.977, 11.968], [0.39, 1.222, 14.213], [0.986, 3.529, 7.299], [6.335, 0.138, 7.306], [6.49, 4.222, 11.3], [5.704, 9.591, 10.008], [3.45, 8.221, 9.074], [4.907, 9.695, 5.414], [1.146, 2.275, 10.846], [9.073, 8.654, 8.27], [7.361, 4.137, 14.941], [8.64, 4.983, 14.406], [7.259, 0.647, 11.326], [0.724, 4.987, 10.894], [3.608, 8.175, 14.339], [1.514, 8.549, 12.63], [6.168, 8.089, 10.484], [4.611, 1.814, 12.981], [8.838, 6.413, 15.105], [10.072, 4.878, 9.745], [6.342, 1.71, 7.661], [2.511, 9.424, 8.484], [1.383, 8.343, 5.974], [0.218, 1.051, 18.056], [2.467, 2.821, 7.421], [5.47, 8.047, 7.354], [5.261, 2.635, 6.845], [3.363, 1.158, 13.746], [9.355, 0.16, 6.611], [1.267, 4.969, 6.625], [10.402, 2.577, 6.535], [9.43, 6.233, 9.011], [3.481, 10.419, 5.826], [10.253, 1.352, 8.785], [1.839, 10.417, 9.56], [5.449, 6.834, 9.644], [2.72, 5.62, 6.304], [3.761, 10.078, 16.756], [8.88, 4.032, 10.423], [5.93, 1.681, 9.235], [3.46, 6.653, 12.387], [1.739, 3.746, 11.321], [7.583, 8.795, 6.026], [6.082, 9.27, 6.49], [5.846, 0.649, 10.468], [2.469, 7.436, 13.377], [9.159, 7.722, 9.574], [2.229, 6.995, 5.54], [10.491, 0.008, 11.329], [9.071, 9.065, 6.682], [2.196, 9.582, 5.255], [8.965, 8.767, 16.288], [1.453, 8.596, 7.58], [3.56, 4.339, 5.638], [7.745, 7.879, 10.32], [3.37, 10.364, 7.466], [10.321, 8.06, 10.636], [4.518, 7.212, 8.363], [3.714, 2.834, 6.324], [6.037, 1.201, 13.597], [8.531, 5.214, 12.792], [7.478, 1.226, 12.794], [7.977, 4.094, 11.748], [3.195, 3.976, 10.751], [0.652, 0.912, 10.118], [4.686, 1.215, 11.458], [3.457, 1.497, 5.395], [0.206, 9.851, 21.718], [3.71, 2.077, 21.926], [8.316, 0.626, 14.037], [7.23, 3.394, 18.218], [5.35, 8.711, 20.006], [7.209, 0.605, 23.307], [5.441, 0.762, 19.771], [7.205, 9.851, 21.72], [3.65, 8.821, 17.879], [7.113, 8.312, 18.157], [1.902, 3.504, 20.004], [5.457, 7.012, 23.738], [7.225, 4.716, 19.687], [3.708, 0.603, 23.305], [8.961, 2.144, 18.294], [7.126, 9.946, 19.521], [1.909, 7.424, 18.54], [1.957, 8.442, 22.202], [8.958, 3.195, 22.222], [8.956, 4.569, 23.692], [1.959, 1.755, 23.742], [9.181, 7.735, 18.062], [5.458, 8.442, 22.202], [0.227, 10.219, 19.606], [1.858, 2.306, 18.249], [5.445, 2.294, 18.298], [5.359, 7.229, 17.998], [3.645, 4.836, 19.616], [3.753, 10.128, 19.688], [7.207, 5.862, 23.317], [3.707, 5.862, 23.316], [5.606, 5.964, 19.497], [8.957, 7.011, 23.738], [5.456, 9.816, 23.669], [5.177, 9.982, 16.089], [1.955, 4.569, 23.691], [5.458, 3.194, 22.223], [2.065, 8.73, 20.095], [7.111, 0.803, 17.91], [8.708, 5.98, 19.232], [0.207, 5.861, 23.315], [5.568, 2.605, 16.239], [3.705, 4.602, 21.737], [0.208, 0.605, 23.306], [8.87, 0.709, 19.75], [5.415, 3.495, 20.087], [6.754, 8.367, 14.511], [0.206, 4.603, 21.736], [5.457, 4.57, 23.691], [7.208, 4.604, 21.736], [0.408, 8.847, 18.155], [0.208, 2.08, 21.927], [8.96, 9.814, 23.67], [1.956, 7.011, 23.736], [2.036, 0.794, 19.757], [3.708, 7.325, 21.921], [0.206, 7.325, 21.919], [8.958, 8.441, 22.203], [3.509, 6.282, 18.103], [8.994, 3.493, 20.096], [1.959, 3.194, 22.222], [8.958, 1.754, 23.744], [7.207, 7.325, 21.92], [7.209, 2.08, 21.928], [0.136, 3.533, 18.102], [3.689, 3.42, 18.202], [0.108, 4.898, 19.547], [5.46, 1.754, 23.745], [1.958, 9.816, 23.671], [0.294, 6.351, 17.981], [9.001, 8.712, 19.919], [3.703, 9.85, 21.718], [5.752, 5.816, 16.634], [3.48, 4.636, 15.222], [5.548, 5.81, 13.928], [5.801, 7.923, 12.019], [2.027, 1.191, 14.955], [1.836, 4.575, 14.632], [1.565, 6.364, 14.269], [6.771, 0.822, 15.745], [9.468, 8.712, 13.123], [3.727, 0.861, 17.833], [1.864, 6.002, 19.968], [8.554, 8.174, 14.655], [1.823, 3.798, 12.996], [5.484, 4.491, 15.348], [8.813, 1.919, 16.215], [8.287, 2.663, 12.673], [9.447, 2.184, 14.573], [1.906, 2.59, 16.078], [5.255, 7.57, 13.708], [4.754, 3.36, 13.302], [4.634, 4.937, 11.875], [2.372, 10.201, 15.965], [9.989, 4.026, 14.668]]}, "structure_after_r2SCAN": {"cell_angstrom": [10.5, 10.5, 29.0], "elements": "Si O O O O Si O Si O O O O O O O O Si O O O O Si Si O Si Si Si Si O O O O O O O O O Si O O O Si Si O O O Si O Si Si Si Si O O Si O O O O O O O Si Si O O Si Si O Si O O O O O O O Hf O O O O O O Hf Hf Hf Hf Hf Hf Hf O O Hf Hf Hf Hf Hf Hf Hf Hf Hf Hf O O O O O Hf O O O Hf O O Hf O O O O O O O O O O O O O Hf O O Hf O O O O O Hf O O O O O O O O O Ti Ti O Lu O O O Ti O Ti O O Ti O Ti O Lu O O", "tags": "00000110011001011111111110001000100000011011111001110100100101001111111022111212111212111222212111111221221221112122111222122212221122221112211211111111111111111111111", "positions_angstrom": [[9.438, 1.567, 7.391], [3.667, 6.087, 7.551], [10.252, 8.343, 5.771], [7.912, 2.169, 7.544], [0.241, 3.894, 8.672], [-0.092, 9.059, 11.934], [0.086, 1.431, 13.959], [0.986, 3.529, 7.299], [6.335, 0.138, 7.306], [6.299, 4.241, 11.094], [5.64, 9.608, 9.907], [3.45, 8.221, 9.074], [4.907, 9.695, 5.414], [1.154, 2.26, 10.827], [9.073, 8.654, 8.27], [7.129, 4.335, 14.759], [8.382, 5.191, 14.187], [7.123, 0.641, 11.277], [0.52, 4.928, 10.972], [3.338, 8.197, 14.462], [1.29, 8.692, 12.714], [6.114, 8.134, 10.449], [4.426, 1.991, 12.771], [8.525, 6.637, 14.876], [9.988, 4.847, 9.717], [6.342, 1.71, 7.661], [2.511, 9.424, 8.484], [1.383, 8.343, 5.974], [-0.167, 1.418, 17.827], [2.467, 2.821, 7.421], [5.47, 8.047, 7.354], [5.261, 2.635, 6.845], [3.159, 1.334, 13.504], [9.355, 0.16, 6.611], [1.267, 4.969, 6.625], [10.402, 2.577, 6.535], [9.43, 6.233, 9.011], [3.481, 10.419, 5.826], [10.253, 1.352, 8.785], [1.83, 10.399, 9.572], [5.41, 6.819, 9.663], [2.72, 5.62, 6.304], [3.36, 10.408, 16.5], [8.73, 4.008, 10.28], [5.89, 1.72, 9.205], [3.28, 6.88, 12.392], [1.609, 3.749, 11.341], [7.583, 8.795, 6.026], [6.082, 9.27, 6.49], [5.735, 0.658, 10.389], [2.224, 7.547, 13.415], [9.117, 7.715, 9.565], [2.229, 6.995, 5.54], [10.385, 0.059, 11.267], [9.071, 9.065, 6.682], [2.196, 9.582, 5.255], [8.588, 9.066, 16.07], [1.453, 8.596, 7.58], [3.56, 4.339, 5.638], [7.682, 7.88, 10.283], [3.37, 10.364, 7.466], [10.253, 8.072, 10.646], [4.518, 7.212, 8.363], [3.714, 2.834, 6.324], [5.829, 1.396, 13.449], [8.273, 5.349, 12.564], [7.288, 1.322, 12.696], [7.78, 4.158, 11.565], [3.025, 4.14, 10.759], [0.642, 0.91, 10.095], [4.539, 1.259, 11.307], [3.457, 1.497, 5.395], [-0.216, 10.253, 21.458], [3.288, 2.48, 21.667], [8.08, 0.735, 13.958], [6.826, 3.736, 17.982], [4.934, 9.1, 19.776], [6.786, 1.007, 23.047], [5.018, 1.141, 19.543], [6.782, 10.253, 21.46], [3.201, 9.177, 17.627], [6.693, 8.649, 17.926], [1.492, 3.883, 19.742], [5.034, 7.414, 23.478], [6.805, 5.089, 19.421], [3.286, 1.006, 23.046], [8.566, 2.502, 18.085], [6.708, 10.281, 19.29], [1.506, 7.788, 18.289], [1.535, 8.844, 21.943], [8.535, 3.598, 21.963], [8.533, 4.972, 23.432], [1.536, 2.157, 23.482], [8.769, 8.078, 17.851], [5.035, 8.844, 21.943], [-0.167, 10.589, 19.357], [1.463, 2.664, 18.012], [5.053, 2.624, 18.06], [4.965, 7.535, 17.637], [3.255, 5.208, 19.34], [3.347, 10.487, 19.426], [6.784, 6.264, 23.057], [3.284, 6.264, 23.057], [5.195, 6.343, 19.203], [8.534, 7.413, 23.478], [5.033, 10.218, 23.41], [4.801, 10.256, 15.898], [1.533, 4.972, 23.432], [5.036, 3.596, 21.964], [1.649, 9.108, 19.843], [6.715, 1.134, 17.722], [8.299, 6.34, 18.989], [-0.216, 6.263, 23.056], [5.263, 2.844, 16.003], [3.283, 5.004, 21.478], [-0.214, 1.007, 23.046], [8.479, 1.074, 19.524], [5.004, 3.878, 19.83], [6.402, 8.594, 14.422], [-0.216, 5.005, 21.476], [5.034, 4.972, 23.431], [6.785, 5.006, 21.477], [-0.016, 9.202, 17.93], [-0.215, 2.482, 21.667], [8.538, 10.216, 23.411], [1.534, 7.413, 23.476], [1.648, 1.178, 19.509], [3.285, 7.728, 21.661], [-0.216, 7.727, 21.659], [8.535, 8.843, 21.943], [3.106, 6.633, 17.819], [8.586, 3.876, 19.844], [1.537, 3.596, 21.963], [8.536, 2.156, 23.485], [6.784, 7.727, 21.66], [6.787, 2.482, 21.668], [-0.257, 3.895, 17.845], [3.297, 3.767, 17.948], [-0.291, 5.265, 19.282], [5.038, 2.156, 23.485], [1.536, 10.219, 23.411], [-0.109, 6.708, 17.741], [8.572, 9.081, 19.69], [3.28, 10.252, 21.458], [5.476, 6.067, 16.424], [3.32, 4.835, 15.073], [5.387, 5.966, 13.732], [5.644, 8.022, 11.953], [1.742, 1.57, 14.602], [1.666, 4.67, 14.573], [1.282, 6.433, 14.174], [6.485, 0.974, 15.58], [9.183, 8.867, 12.969], [3.336, 1.201, 17.566], [1.474, 6.374, 19.711], [8.212, 8.4, 14.468], [1.645, 3.706, 13.022], [5.275, 4.658, 15.163], [8.458, 2.175, 16.041], [8.075, 2.768, 12.556], [9.169, 2.408, 14.423], [1.536, 2.959, 15.809], [4.961, 7.696, 13.622], [4.555, 3.543, 13.086], [4.536, 5.19, 11.695], [2.005, 10.602, 15.66], [9.701, 4.219, 14.463]]}, "run_times": ["melt and quench of 2 cells with the learned potential PET-MAD, 64 runs (167 atoms): 2,076 to 5,847 s each on 4 vCPUs (AMD EPYC, Intel Xeon).", "r²SCAN relaxation, 128 runs (167 atoms): 122 to 1,165 s each on 16 vCPUs (AMD EPYC, Intel Xeon).", "HSE06 single point, 4 runs (167 atoms): 754 to 1,381 s each on 16 vCPUs (Intel Xeon)."]}